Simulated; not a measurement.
{"formula": "Sr2FeO3Cl", "space_group": "P4/nmm", "property": "band gap and magnetic moments under pressure", "method": {"name": "r²SCAN+U (U = 2.5 eV on Fe), from cells of slightly less and more volume with the shape and atoms relaxed, at 0 K", "program": "dft", "known_error": "In our tests of r²SCAN on nine mostly stiff crystals without moments, the gap's dE/d ln V was on average 1.0 eV from the measured one and its dE/dP 7 meV per GPa, though a soft crystal's error per GPa can be many times that, and those tests say nothing of a magnet's slopes."}, "notes": ["The remaining notes are on the crystal's structure and ground state.", "In our tests on oxides, the gap in r²SCAN with a U missed measured ones by 0.5 eV on average, and was about as often too wide as too narrow.", "r²SCAN+U can choose the wrong magnetic order, or give one to a crystal that really has none."], "caution": "Some of these results are doubtful; see the notes after them.", "values": {"gap_slope_with_pressure_meV_per_GPa": -2.5, "gap_slope_with_log_volume_eV": 0.17, "least_direct_gap_slope_with_log_volume_eV": -0.01, "log_moment_slope_with_log_volume": 0.06, "hydrostatic_bulk_modulus_GPa": 68.3}, "structure": {"origin_choice": 2, "cell": {"a": 3.931, "c": 14.375}, "sites": [["Sr", "2c", 0.25, 0.25, 0.0958], ["Sr", "2c", 0.25, 0.25, 0.343], ["Fe", "2c", 0.25, 0.25, 0.7937], ["O", "2c", 0.25, 0.25, 0.9256], ["O", "4f", 0.75, 0.25, 0.2297], ["Cl", "2c", 0.25, 0.25, 0.5764]], "relaxed_in": "r²SCAN+U (U = 2.5 eV on Fe)", "starting_structure": "a measured one from the Crystallography Open Database"}, "ground_state": {"method": "r²SCAN+U", "program": "dft", "energy_above_hull_meV_per_atom": 0, "band_gap_eV": 2.85, "magnetic_order": "antiferromagnetic"}, "notes_on_the_results": {"notes": ["With 2% less and more volume (steps of 0.02 in ln V), and the shape and atoms relaxed, in the same magnetic order, the pressure changes by +1.57 and −1.16 GPa, which is a bulk modulus of 68.3 GPa. Each 1% of volume changes a by 0.17% and c by 0.65%.", "The r²SCAN+U gap changes by −2 meV when squeezed and by +5 meV when stretched, so dE/d ln V is 0.17 eV and dE/dP is −2.5 meV per GPa. The two sides differ, so that slope is rough.", "The least direct gap changes by +2 meV when squeezed and by +2 meV when stretched, so its dE/d ln V is −0.01 eV and its dE/dP is 0.2 meV per GPa. The two sides differ, so that slope is rough.", "The integral of the spin density's size, which is 0.65 μB per atom, changes by −0.12% when squeezed and by +0.12% when stretched, so d ln m/d ln V is 0.06.", "A slope of under 1 eV in the volume is within the method's error, so even its sign is unsure."]}, "run_times": {"this_property": ["r²SCAN+U relaxation in a fixed cell, 8 runs (28 atoms, 100 k-points, spin-polarised): from 38 s (4 steps) to 59 s (5 steps) on 16 vCPUs (AMD EPYC), summing to 6.7 min.", "r²SCAN+U single point with band energies, 3 runs (28 atoms, 100 k-points, bands at 48 k-points, spin-polarised): 39 to 41 s each on 16 vCPUs (AMD EPYC), summing to 2.0 min.", "Together these used 2.3 vCPU-hours."]}}